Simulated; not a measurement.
{"formula": "BiMg2O2(AsO4)", "space_group": "Cmcm", "property": "large polarons", "method": {"name": "r²SCAN, by Fröhlich's model and Feynman's solution of it, from the band masses, the Born charges and the vibrations at Γ", "program": "dft", "known_error": "In our tests on six simple semiconductors and halides, the electrons' coupling lay within 20% of the value that follows from measurements in five (listed by Devreese, arXiv:cond-mat/0004497) and was half of it in CuCl (whose measured phonon we took from memory), and holes, edges of d or f bands and compounds of Pb, Bi or Po weren't tested."}, "notes": ["Spin–orbit coupling is left out. Where the edge is made of the p, d or f levels of Bi or As, it can change a mass severalfold, and the other values change with the mass.", "Masses are in electron masses, at the polar phonons' energy from each band edge, and α is the Fröhlich coupling. The model leaves out short-range forces, which can trap a carrier whatever its α.", "Here k is in the reciprocal vectors of the cell that is given.", "The remaining notes are on the crystal's structure and ground state.", "With spin–orbit coupling a gap in r²SCAN is usually too narrow, so it needn't be nearer the real one than the gap without."], "caution": "Some of these results are doubtful; see the notes after them.", "structure": {"cell": {"a": 7.894, "b": 12.277, "c": 5.399}, "sites": [["Bi", "4c", 0, 0.0931, 0.25], ["Mg", "8g", 0.1952, 0.4081, 0.25], ["As", "4c", 0, 0.6982, 0.25], ["O", "8e", 0.1695, 0, 0], ["O", "8f", 0, 0.3825, 0.0051], ["O", "8g", 0.1759, 0.7729, 0.25]], "relaxed_in": "r²SCAN", "starting_structure": "a calculated one from the Materials Project"}, "values": {"electron_frohlich_coupling": null, "electron_polaron_binding_meV": null, "electron_polaron_mass_m_e": null, "hole_frohlich_coupling": null, "hole_polaron_binding_meV": null, "hole_polaron_mass_m_e": null, "mean_longitudinal_polar_phonon_meV": null}, "ground_state": {"method": "r²SCAN", "program": "dft", "energy_above_hull_meV_per_atom": 12, "magnetic_order": "none"}, "notes_on_the_results": {"notes": ["A vibration at Γ is imaginary, at 34i cm⁻¹, so the crystal would distort. That vibration's kinetic energy is 75% O.", "ε∞ is 3.43. What follows is for the undistorted crystal, and leaves out any vibration that stays imaginary with the long wave's own field. By the others, 1/ε∞ − 1/ε₀, as a mean over directions, is 0.245. The longitudinal polar modes that screen most lie between 7 and 107 meV. One mean stands for them only roughly. Of all this, only ε∞ counts as a value.", "Electrons, at a point near k = (0.52, 0.08, 0): the conductivity mass is 0.81, and α uses ⟨√m⟩² = 1.1. Summed over the polar modes, α is 5.91, and with a mean phonon of 34 meV the length √(ħ/2mω) is 10.1 Å. The polaron is bound by 221 meV, and its mass is 25. With the band's anisotropy, the coupling is taken to add to the polaron's mass as α = 7.94 would in a round band. By direction and band, the masses run from about 0.42 to 13 or more, so one mass stands for them only roughly. The polaron's binding and mass are unsure, since so strongly coupled a carrier may well trap itself and hop, which a large polaron's model doesn't describe. None of these numbers for the electrons counts as a value, since the crystal would distort.", "Holes, at a point near k = (0.47, 0, 0): the conductivity mass is 2.3, and α uses ⟨√m⟩² = 3.6. Summed over the polar modes, α is 10.41, and with a mean phonon of 35 meV the length √(ħ/2mω) is 5.5 Å. The polaron is bound by 499 meV, and its mass is 940. With the band's anisotropy, the coupling is taken to add to the polaron's mass as α = 12.93 would in a round band. By direction and band, the masses run from about 1.3 to 13 or more, so one mass stands for them only roughly. The polaron's binding and mass are unsure, since so strongly coupled a carrier may well trap itself and hop, which a large polaron's model doesn't describe. Another valley, 0.06 eV further from the gap, is left out. None of these numbers for the holes counts as a value, since the crystal would distort.", "The remaining notes are on the crystal's structure and ground state.", "Without spin–orbit coupling, a wide gap in r²SCAN of an oxide of Bi is typically within about 10% of the measured edge of absorption."]}, "run_times": {"this_property": ["r²SCAN DFPT Γ-point phonons, permittivity and Born charges with their ground state (20 atoms, 48 k-points, 96-point k-mesh for the field's response in a reduced basis): 5.7 min on 16 vCPUs (AMD EPYC).", "r²SCAN single point with band energies, 2 runs (20 atoms, 48 k-points, bands at 197 k-points): 12 to 15 s each on 16 vCPUs (AMD EPYC).", "r²SCAN single point with band energies, 5 runs (20 atoms, 48 k-points): from 6 s (bands at 1 k-point) to 9 s (bands at 9 k-points) on 4 vCPUs, summing to 36 s.", "Together these used 1.7 vCPU-hours."]}}